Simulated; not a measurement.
{"formula": "LaPt2CuGa2", "space_group": "Cmmm", "property": "Bader charges", "method": {"name": "r²SCAN, with Bader's analysis of the density", "program": "our DFT code", "known_error": "In our tests on over 100 crystals, our DFT code's and VASP's mean charges of an element differed by 0.01 e in the median, and by about 0.3 e at most, in perchlorates, where our DFT code's match a calculation with all the electrons."}, "notes": ["A Bader charge is not an oxidation state: in a salt it's usually smaller, and in an alloy it also counts how the atoms share the space.", "Our own script averages the atoms' charges, and gives any maximum of the density on a bond between two like atoms of a non-metal or metalloid to those atoms.", "Electrons between the atoms, as in an electride, count as an atom's unless the density has a maximum there.", "The values leave out spin–orbit coupling."], "values": {"mean_charges_e": {"La": 1.63, "Pt": -1.11, "Cu": -0.11, "Ga": 0.35}, "mean_basin_volumes_Å3": {"La": 21.1, "Pt": 22.4, "Cu": 13.7, "Ga": 13.4}}, "structure": {"cell": {"a": 5.654, "b": 9.459, "c": 3.981}, "sites": [["La", "2a", 0, 0, 0], ["Pt", "4f", 0.25, 0.25, 0.5], ["Cu", "2c", 0.5, 0, 0.5], ["Ga", "4i", 0, 0.3421, 0]], "relaxed_in": "r²SCAN", "starting_structure": "a calculated one from the Open Quantum Materials Database"}, "ground_state": {"method": "r²SCAN", "program": "our DFT code", "energy_above_hull_meV_per_atom": 90, "magnetic_order": "none"}, "run_times": {"this_property": ["Our DFT code, r²SCAN single point with Bader charges (6 atoms, 864 k-points): 26 s on 4 vCPUs (AMD EPYC)."]}}